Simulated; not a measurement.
{"formula": "La5Sn3", "space_group": "I4/mcm", "property": "orbital make-up of the electronic states", "method": {"name": "r²SCAN, with Löwdin's projections of the states", "program": "our DFT code", "known_error": "In our tests on 61 crystals, our DFT code and VASP agreed within 0.05 eV on a centre and 1 point on a share nine times in ten, but another choice of orbitals often changes a share by 10 to 60% of itself, and typically moves a centre by 0.1 eV, or by 0.3 for an early metal's d and 0.7 for a metal's p."}, "notes": ["Our DFT code projects the states on free atoms' orbitals, made orthogonal by Löwdin's method, and our own script averages over energy, so counts and shares are approximate.", "A shell's centre is the mean energy of the middle 80% of its filled states, over all its element's atoms, and its marks are the means around their 10% and 90% points. Its count includes its share of the bonds, so a formally empty shell has one too.", "Energies are from the Fermi level, and states are counted down to −12 eV, or −17 for La 5d, Sn 5s and Sn 5p. A shell may have gaps between its marks, so its centre is a mean and needn't be a level. Weight in a distant band can pull a mark far out, and the centre too.", "Densities of states are of both spins, and are converged to about 5%, except beside narrow peaks and in dips. Those at the Fermi level are averaged over about 0.1 eV, so beside a steep edge they take in its tail.", "The rest of the states lies in shells that aren't named, such as most elements' outer s, or in no orbital, as between the atoms. Most metals' empty p shells aren't projected on, so their neighbours' counts and shares take in part of that weight.", "The d shell of La is wide enough to take in part of the neighbours' states, so its weight in the filled states and at the Fermi level can be too high.", "The f shell of La is empty in the free atom, so its count is mixed in from other states, and its weight in the filled states and at the Fermi level depends much on the projection.", "These states are calculated without spin–orbit coupling, which would split Sn 5p.", "The remaining notes are on the crystal's structure and ground state.", "r²SCAN can give a metal moments that are too large, or that the real one lacks, and can choose the wrong order."], "structure": {"cell": {"a": 12.849, "c": 6.47}, "sites": [["La", "4b", 0, 0.5, 0.25], ["La", "16k", 0.0833, 0.2152, 0], ["Sn", "4a", 0, 0, 0.25], ["Sn", "8h", 0.1602, 0.6602, 0]], "relaxed_in": "r²SCAN", "starting_structure": "a calculated one from the Materials Project"}, "values": {"filled_shells": {"La 5d": {"electrons_per_atom": 2.1, "centre_eV": -1.49, "lower_mark_eV": -4.9, "upper_mark_eV": -0.2}, "La 4f": {"electrons_per_atom": 0.1, "centre_eV": -1.15, "lower_mark_eV": -3.2, "upper_mark_eV": -0.2}, "Sn 5s": {"electrons_per_atom": 1.4, "centre_eV": -7.01, "lower_mark_eV": -7.8, "upper_mark_eV": -5.7}, "Sn 5p": {"electrons_per_atom": 2.9, "centre_eV": -1.72, "lower_mark_eV": -2.8, "upper_mark_eV": -0.9}}, "states_at_the_fermi_level_per_eV_per_atom": 0.83, "mean_states_per_eV_per_atom_in_ranges_from_the_fermi_level": {"−1.5 to 0 eV": 0.86, "−0.3 to 0 eV": 0.77, "0 to 0.3 eV": 0.78, "0 to 1.5 eV": 1.26}, "shares_at_the_fermi_level_percent": {"La 5d": 79, "Sn 5p": 8, "La 4f": 6, "Sn 5s": 1, "the rest": 6}, "states_at_the_fermi_level_per_eV_per_atom_of_its_element": {"La 5d": 1.06, "La 4f": 0.078, "Sn 5s": 0.016, "Sn 5p": 0.17}}, "ground_state": {"method": "r²SCAN", "program": "our DFT code", "energy_above_hull_meV_per_atom": 0, "magnetic_order": "ferromagnetic"}, "notes_on_the_results": {"notes": ["Within 1.5 eV of the Fermi level the density of states, per eV and atom and averaged over about 0.1 eV, is highest (2.77) at the upper end of that range. Within 1.5 eV of the Fermi level it is lowest (0.41) at −0.50 eV."]}, "run_times": {"this_property": ["Our DFT code, r²SCAN single point with density of states (16 atoms, 6×6×6 k-mesh, 12×12×12 k-mesh for the density of states, spin-polarised): 3.7 min on 16 vCPUs (AMD EPYC)."]}}